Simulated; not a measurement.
{"property": "formation energy and charge levels of a defect in a 2D semiconductor or insulator", "host": "monolayer MoS₂ (2H) under 4% biaxial tension", "formula": "MoS2", "defect": "As on a site of S", "symbol": "As_S", "series": ["Atoms on a site of S, in monolayer MoS₂ under 4% biaxial tension, with what is put in changing", "As_S in monolayer MoS₂, with the biaxial strain changing"], "method": "Plane-wave PAW DFT in our DFT code, on a free-standing monolayer that repeats only in its plane, with no symmetry and no vibrations. r²SCAN+rVV10 made 56 rough relaxations in a cell of 48 sites at one k-point, from different sites, remade bonds, random moves and net spins, and from the lowest neutral shapes among 120 relaxations in a learned potential. The search had no starts from the learned potential PET-MAD. In 3,051 other cases its starts gave a neutral form over 0.1 eV (4% of a typical gap) below the other first starts' in 1.0%, and such a form of another defect in 2.4%. That test covered only neutral states. r²SCAN+rVV10 relaxed the lowest few at each charge in the main cell of 108 sites at Γ, and HSE06, which has no dispersion here, relaxed the lowest few of those, and each charge's shape at the next. r²SCAN+rVV10 also tried HSE06's lowest. rev-vdW-DF2 relaxed only r²SCAN+rVV10's lowest, or failing that HSE06's. Each of these three functionals has its own lattice, which is strained and held. Forces were brought under 0.025 eV/Å. The charges from −2 to +2 were tried. The screened hybrid is a single point on HSE06's structure. It is r²SCAN with a share of exact exchange that follows the sheet's calculated screening, from 5% at short range to 100% at long range. Spin–orbit coupling is only in the values that name it, which are single points with any moment along the normal. Each listed charge's lowest state in the main cell was tested by our DFT code's search for lower electronic states. A charged cell is corrected to a lone defect by our own form of the dielectric-slab correction (after Komsa and others, Phys. Rev. X 4, 031044), with r²SCAN+rVV10's static polarisabilities and the far atoms' potentials.", "lab_check_and_known_error": "This kind missed its lab check for levels, sites and ionisation energies, and passed it for the type of doping. The levels were measured by tunnelling in Mo and W dichalcogenides on substrates, while these sheets are free, and are themselves uncertain by 0.1 to 0.35 eV. With spin–orbit shifts added, HSE06's one-electron levels missed 21 measured depths by 0.30 eV on average (14% of the gap, against a mark of 10%), mostly by being shallower, and ordered 87% of clearly different pairs rightly. Its charge transition levels missed 12 by 0.29 eV (15%), the screened hybrid's by 0.27 (14%), and both ordered only 55% rightly. HSE06 had the measured type of doping in 24 of 26 cases, and the site, shape or spin in 10 of 14, some of them measured on thicker crystals, and two hosts' ionisation energies missed by 3% on average. Before doubtful measurements were set aside those were 25 of 29, 10 of 15 and, for three hosts, 6%. No formation energy was checked against a measurement. In r²SCAN+rVV10, and mostly in Mo and W dichalcogenides, a cell about twice as large moved formation energies and levels by 0.02 eV on average (under 1% of the mean energy or gap), though a shallow carrier's can move by 0.2. In that functional VASP repeated 49 formation energies to 0.02 eV on average (0.7% of their mean size), and 99 levels to under 0.01 eV (0.3% of the gap). In 59 cases from across this kind, a search with three times the starts found an HSE06 state that was over 0.1 eV lower (4% of a typical gap) at 10 of 195 charges, by up to 0.85 eV, though at none in a Mo or W dichalcogenide.", "definitions": "A defect counts as named while its guests stay near their sites and no other atom leaves its own by most of a bond. Other defects of the same atoms, such as swaps, weren't searched in full. Charge transition levels are thermodynamic, between the lowest shapes and spins found at each charge, and include the weakly screened energy of charging a sheet in vacuum. Of the band gaps, only the screened hybrid's and G₀W₀'s have that energy too, so a level just beyond another method's edge (a negative depth) can be inside a free sheet's gap. The screened hybrid's depths can be a few tenths of an eV too large, as its gap is mostly wider than G₀W₀'s and lacks spin–orbit coupling. A substrate or a dielectric would narrow the gap, and make donors and acceptors shallower. A carrier spreads over the cell if its mean weight on the outer half of the atoms is over 60% of that on all. A charge that is only such a carrier isn't counted, and a method that doesn't hold a charge has no value for its levels. A defect that is positive at mid-gap acts as a donor, and one that is negative as an acceptor, while a neutral one may still be a deep trap. There two charges are given where a level lies within 0.1 eV, and a neutral defect's spread carrier counts as given up. The screening length is 2π times the in-plane polarisability. One-electron levels are Kohn–Sham eigenvalues above that method's valence band, aligned by the far atoms with no charge correction. They're among the ten bands on either side of the last filled one, less those that spread over the cell. Without spin or spin–orbit coupling each holds two electrons. HSE06's solid reservoirs have r²SCAN+rVV10's cells, which are scaled to its own minimum unless they hold layers, chains or molecules. In a limit that is rich in one of the host's elements, the monolayer sets the other's, and no further compound is considered. A method in which the monolayer is unstable against its elements has no such limits. Heights count from the bent sheet, and nearest atoms are in Å from the defect's middle, with z along the normal. Moments are Hirshfeld's. A small v is a vacancy.", "notes": ["At the charge +2, r²SCAN+rVV10 didn't hold a further hole at the defect.", "At the charge +1, r²SCAN+rVV10 didn't hold a further hole at the defect.", "At the charge -2, r²SCAN+rVV10 didn't hold a further electron at the defect."], "host_values": {"lattice_constants_Å": {"HSE06": [3.276], "r²SCAN+rVV10": [3.299], "rev-vdW-DF2": [3.297]}, "bonds_in_HSE06_Å": {"Mo–S": [2.42]}, "band_gap_eV": {"HSE06": 1.29, "screened hybrid": 1.76, "r²SCAN+rVV10": 0.88, "rev-vdW-DF2": 0.9, "r²SCAN+rVV10 with spin–orbit coupling": 0.88}, "valence_band_from_the_vacuum_eV": {"HSE06": -6.16, "screened hybrid": -6.36, "r²SCAN+rVV10": -5.9, "rev-vdW-DF2": -5.94, "r²SCAN+rVV10 with spin–orbit coupling": -5.9}, "static_screening_length_in_r²SCAN+rVV10_Å": 46.4, "formation_energy_eV_per_formula_unit": {"HSE06": -2.77, "r²SCAN+rVV10": -2.63, "rev-vdW-DF2": -2.54}}, "formation_energy_when_neutral_eV": {"caution": "Some of these results are doubtful; see the notes after them.", "from solid As (R-3m) and α-S": {"HSE06": 1.87, "r²SCAN+rVV10": 1.77, "rev-vdW-DF2": 1.76}, "on the two limits": "They are lower bounds, since a guest's own compounds with the host's elements may form first, which can raise them by several eV.", "Mo-rich, with As from solid As (R-3m)": {"HSE06": 0.48, "r²SCAN+rVV10": 0.45, "rev-vdW-DF2": 0.49}, "S-rich, with As from solid As (R-3m)": {"HSE06": 1.87, "r²SCAN+rVV10": 1.77, "rev-vdW-DF2": 1.76}, "notes_on_the_results": {"caution": ["In r²SCAN+rVV10 and rev-vdW-DF2 a carrier spreads over the cell, unlike in HSE06."]}}, "charge_with_the_Fermi_level_at_mid_gap": {"HSE06": "-1", "screened hybrid": "-1", "r²SCAN+rVV10": "-1", "rev-vdW-DF2": "-1"}, "charges_stable_within_the_gap": {"HSE06": [0, -1], "screened hybrid": [0, -1]}, "charge_transition_levels": [{"transition": "(0/-1)", "caution": "Some of these results are doubtful; see the notes after them.", "from_the_vacuum_eV": {"HSE06": -5.68, "screened hybrid": -5.63, "r²SCAN+rVV10": -5.49, "rev-vdW-DF2": -5.54, "r²SCAN+rVV10 with spin–orbit coupling": -5.49}, "above_the_valence_band_eV": {"HSE06": 0.48, "screened hybrid": 0.74, "r²SCAN+rVV10": 0.41, "rev-vdW-DF2": 0.4, "r²SCAN+rVV10 with spin–orbit coupling": 0.41}, "below_the_conduction_band_eV": {"HSE06": 0.81, "screened hybrid": 1.02, "r²SCAN+rVV10": 0.47, "rev-vdW-DF2": 0.5, "r²SCAN+rVV10 with spin–orbit coupling": 0.47}, "notes_on_the_results": {"caution": ["In r²SCAN+rVV10, rev-vdW-DF2 and r²SCAN+rVV10 with spin–orbit coupling a carrier spreads over the cell, unlike in HSE06."]}}], "agreement_of_the_methods": "HSE06, r²SCAN+rVV10 and rev-vdW-DF2 agree on the sign of the formation energy from the elements, and span 0.11 eV, or 6% of the largest. HSE06, screened hybrid, r²SCAN+rVV10 and rev-vdW-DF2 agree on its charge at mid-gap. From the vacuum, the 4 functionals' (0/-1) levels span 0.19 eV, or 15% of HSE06's gap.", "states": [{"charge": 0, "method": "HSE06", "net_spin_μB": 1, "structure": "One As lies 0.17 Å outwards from a site of S, with 3 Mo at 2.56 Å.", "largest_moments_μB": ["Mo 0.10", "Mo 0.10", "Mo 0.10"], "Bader_charges_e": ["As -0.25"], "one_electron_levels_in_the_gap_eV": {"HSE06": ["0.25: down, empty, 61% on Mo, 35% on S"], "r²SCAN+rVV10 with spin–orbit coupling": []}, "nearest_atoms": ["As 0.00 0.00 1.69", "Mo 0.00 -1.92 -0.01", "Mo 1.66 0.96 -0.01", "Mo -1.66 0.96 -0.01", "S 0.00 0.00 -1.47", "S 1.65 -2.85 1.51", "S -1.64 2.85 1.50", "S 3.29 0.00 1.51", "S 1.64 2.85 1.51", "S -3.29 0.00 1.50", "S -1.65 -2.85 1.50"]}, {"charge": -1, "method": "HSE06", "net_spin_μB": 0, "structure": "One As lies 0.19 Å outwards from a site of S, with 3 Mo at 2.57 Å.", "Bader_charges_e": ["As -0.27"], "one_electron_levels_in_the_gap_eV": {"HSE06": [], "r²SCAN+rVV10 with spin–orbit coupling": []}, "charge_correction_eV": 0.7, "nearest_atoms": ["As 0.00 0.00 1.70", "Mo 0.00 -1.91 -0.01", "Mo -1.66 0.96 -0.01", "Mo 1.66 0.96 -0.01", "S 0.00 0.00 -1.48", "S 1.64 -2.84 1.51", "S -1.64 2.84 1.51", "S 3.28 0.00 1.51", "S 1.64 2.84 1.51", "S -3.28 0.00 1.51", "S -1.64 -2.84 1.51"]}], "run_times": ["r²SCAN+rVV10 single point in our DFT code (48 atoms): 20 s on 4 vCPUs (AMD EPYC).", "r²SCAN+rVV10 rough relaxations of the search, up to eight in turn, in our DFT code, 14 runs (48 atoms): 29 to 1,146 s each on 4 vCPUs (AMD EPYC 9755).", "relaxations with a learned potential, and not DFT (48 atoms): 2 s on one shared H100.", "r²SCAN+rVV10 single point in our DFT code, 4 runs (108 atoms): 23 to 94 s each on 16 vCPUs (AMD EPYC, Intel Xeon 6975P-C).", "r²SCAN+rVV10 relaxation in our DFT code, 5 runs (108 atoms): 94 to 186 s each on 16 vCPUs (AMD EPYC 9755, Intel Xeon 6975P-C).", "HSE06 single point in our DFT code (108 atoms): 11 s on one H200.", "HSE06 relaxation in our DFT code, 2 runs (108 atoms): 11 to 15 s each on one H100.", "HSE06 search for a lower electronic state in our DFT code, 2 runs (108 atoms): 33 to 44 s each on one H100.", "r²SCAN+rVV10 search for a lower electronic state in our DFT code, 2 runs (108 atoms): 382 to 469 s each on 16 vCPUs (AMD EPYC 9755).", "screened hybrid single point in our DFT code (108 atoms): 22 s on one H200.", "screened hybrid single point with a search for a lower electronic state in our DFT code, 2 runs (108 atoms): 56 to 90 s each on one H100.", "rev-vdW-DF2 single point in our DFT code (108 atoms): 31 s on 16 vCPUs (AMD EPYC).", "rev-vdW-DF2 relaxation with a search for a lower electronic state in our DFT code, 2 runs (108 atoms): 78 to 269 s each on 16 vCPUs (AMD EPYC 9755, Intel Xeon 6975P-C).", "r²SCAN+rVV10 spin–orbit single point in our DFT code (108 atoms): 16 s on one H200.", "r²SCAN+rVV10 spin–orbit single point with a search for a lower electronic state in our DFT code, 2 runs (108 atoms): 18 to 34 s each on one H100."]}